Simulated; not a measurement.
{"series": "Ru(C2H5)Cl3*, on the clean faces of conductors", "what_changes": "the face", "about": "These values are gathered from the members' own records, and the series may have further members that aren't given here. A pair of members is compared in the methods that have both. The methods disagree on it if two put it in opposite orders, each by more than any stated margin, and it's otherwise too close to tell if one is within that margin. Signs are counted likewise. A percentage is null where the mean size is within the margin. Agreement between methods doesn't show that they're right.", "quantities": [{"quantity": "the energy of Ru(solid) + 2 CH4(g) + 3 HCl(g) → Ru(C2H5)Cl3* + 3 H2(g), in eV", "methods_and_checks": ["Plane-wave PAW DFT. rev-vdW-DF2 made the structures and vibrations, from starts that learned potentials proposed, and r²SCAN+rVV10, optB88-vdW and RPBE are single points on those structures. optB88-vdW is close kin to rev-vdW-DF2, so their agreement shows little, and RPBE has no dispersion, so it binds large fragments too weakly. A star marks what is adsorbed. Each fragment is alone in its cell on a clean face, where a film that grows is crowded and rough. Energies are electronic, with no zero-point energy unless they say so. Against 9 binding energies of H, O and small molecules on Ru, Rh and Ir, derived from measurements, the mean absolute error was 0.33 eV (29% of the mean size) in rev-vdW-DF2, 0.49 (43%) in r²SCAN+rVV10, 0.33 (29%) in optB88-vdW and 0.29 (25%) in RPBE. In rev-vdW-DF2, all of them were too strong. RPBE's error is mostly that of NH₃ and two alkanes, which it binds too weakly or not at all. In rev-vdW-DF2, 7 differences between them of over 0.2 eV (0.61 on average) were 25% off, and 100% had the right sign. So rev-vdW-DF2 missed our pass mark (0.2 eV and 25%, with differences under 50% off and 85% right in sign). Trends between faces are barely tested. No measured case had a halogen, a precursor or a large ligand, or was on Mo or a compound. In all 26 whole reactions that were checked against tabulated enthalpies (of metal halides, carbonyls and RuO₄), all four methods put the way from the gaseous precursor to the film too far uphill, by a mean 1.6 to 1.9 eV a molecule (47% to 57% of the mean size). Their spread doesn't show this error, and how it's shared among the steps is unknown."], "members": [{"member": "Ru(0001)", "rev-vdW-DF2": -2.06, "r²SCAN+rVV10": -2.53, "optB88-vdW": -2.18, "RPBE": 0.24}, {"member": "RuAl(100)", "rev-vdW-DF2": -2.86, "r²SCAN+rVV10": -3.03, "optB88-vdW": -3.18, "RPBE": -1.33}, {"member": "RuAl(110)", "rev-vdW-DF2": -1.82, "r²SCAN+rVV10": -2.16, "optB88-vdW": -1.99, "RPBE": 0.22}], "agreement": {"margin": 0.05, "all methods but RPBE": {"on_each_member's_sign": {"agree": 3, "disagree": 0}, "on_each_pair's_order": {"agree": 3, "disagree": 0}}, "all methods": {"on_each_member's_sign": {"agree": 1, "disagree": 2}, "on_each_pair's_order": {"agree": 2, "disagree": 0, "too_close_to_tell": 1}}, "r²SCAN+rVV10 against rev-vdW-DF2": {"on_each_member's_sign": {"agree": 3, "disagree": 0}, "on_each_pair's_order": {"agree": 3, "disagree": 0}, "mean_difference": -0.327, "mean_absolute_difference_as_percent_of_the_mean_size": 14.5, "mean_absolute_difference_in_changes_between_members_as_percent_of_their_mean_size": 28.8}, "optB88-vdW against rev-vdW-DF2": {"on_each_member's_sign": {"agree": 3, "disagree": 0}, "on_each_pair's_order": {"agree": 3, "disagree": 0}, "mean_difference": -0.203, "mean_absolute_difference_as_percent_of_the_mean_size": 9.1, "mean_absolute_difference_in_changes_between_members_as_percent_of_their_mean_size": 19.2}, "RPBE against rev-vdW-DF2": {"on_each_member's_sign": {"agree": 1, "disagree": 2}, "on_each_pair's_order": {"agree": 2, "disagree": 0, "too_close_to_tell": 1}, "mean_difference": 1.96, "mean_absolute_difference_as_percent_of_the_mean_size": 87.1, "mean_absolute_difference_in_changes_between_members_as_percent_of_their_mean_size": 74.0}}}]}